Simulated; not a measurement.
{"formula": "V5Ge3", "space_group": "I4/mcm", "property": "dilute substitutional solute", "of": {"solute": "Te"}, "method": {"name": "r²SCAN supercell, relaxed in a fixed cell and corrected for its strain", "program": "dft", "known_error": "In pure non-magnetic metals, plain r²SCAN missed 22 measured heats of solution by 0.13 eV on average and up to 0.5, 32 changes of volume by 0.6 Å³ and up to 3.8, with transition metals' the worst, and 18 bindings with a vacancy by 0.07 eV and up to 0.2, and all three heats at saturation were 0.3 to 0.7 eV too high; no compound was checked; no magnet was checked in this functional."}, "notes": ["One atom of Te took the place of one of Ge or V in an antiferromagnetic supercell of 48 atoms that repeats every 9.6 Å, and the atoms were relaxed in the fixed cell. Each of four unlike sites was calculated.", "An element's sites are numbered in the order in which the structure lists them.", "The remaining notes are on the crystal's structure and ground state.", "r²SCAN can give a metal moments that are too large, or that the real one lacks, and can choose the wrong order."], "caution": "The crystal's structure or ground state is in some doubt; see the notes after the results.", "values": {"replaces": "Ge", "site": ["Ge", "8h", 0.165, 0.665, 0], "heat_of_solution_from_its_element_eV": 0.58, "chemical_potential_of_the_replaced_atom_for_that_heat_from_its_element_eV": -0.61, "heat_of_solution_at_saturation_eV": 1.54, "change_of_volume_Å3_per_solute_atom": 7.4}, "structure": {"cell": {"a": 9.584, "c": 4.824}, "sites": [["V", "4b", 0, 0.5, 0.25], ["V", "16k", 0.0763, 0.228, 0], ["Ge", "4a", 0, 0, 0.25], ["Ge", "8h", 0.165, 0.665, 0]], "relaxed_in": "r²SCAN", "starting_structure": "a calculated one from the Materials Project"}, "ground_state": {"method": "r²SCAN", "program": "dft", "energy_above_hull_meV_per_atom": 0, "magnetic_order": "antiferromagnetic"}, "notes_on_the_results": {"notes": ["Its heat of solution on Ge2 is 0.58 eV, counted from trigonal Te (space group P3_121). That is for the growth of the host that favours the solute most, with a chemical potential, counted from the element at 0 K, of −0.61 eV for Ge, in equilibrium with solid V₃Ge from the Materials Project. The heat would be 1.82 eV on Ge1, 2.93 eV on V2 and 3.09 eV on V1, in the growth that favours each. So those differences needn't be site preferences. The Te prefers the site of Ge2 to that of V2 by 2.72 eV where the host is grown poorest in Ge, and the site of Ge2 to that of V2 by 1.74 eV where it is poorest in V. At saturation the heat on Ge2 is 1.54 eV, with chemical potentials, counted from the elements at 0 K, of −0.96 eV for Te and −0.61 eV for Ge, in equilibrium with solid V₃Ge from the Materials Project and solid VTe from the Materials Project. The higher the heat at saturation, the less dissolves.", "With the Te on Ge2, relaxing moves the nearest atoms: 10 V by 0.07 Å outwards. The Te stays on the site, and as nearest neighbours has 10 V at 2.60 to 2.82 Å. By the cell's stress and the host's bulk modulus, each atom of Te would swell the crystal by 7.4 Å³, or 54% of a mean atom's volume. For the fixed cell's strain, 0.02 eV has been taken off its energy there. The Te has next to no moment.", "On Ge1 the Te would change the volume by +11.1 Å³, and has 2 Ge at 2.52 Å and 8 V at 2.68 Å. On V2 it would change the volume by +15.1 Å³, and has 6 Ge at 2.58 to 2.99 Å and 5 V at 2.60 to 2.71 Å. On V1 it would change the volume by +15.7 Å³, and has 2 V at 2.46 Å and 4 Ge at 2.75 Å.", "No site between the atoms was calculated. Each cell was relaxed again after the Te had been pushed 0.3 Å off its place, so that no symmetry could hold it. That gained no more than 0.02 eV. A lower form may still have been missed. Zero-point motion and the entropy of vibrations are left out.", "The remaining notes are on the crystal's structure and ground state.", "Learned potentials relaxed some other structures of this formula and put them higher, and DFT didn't calculate them, so one may still be lower."]}, "run_times": {"this_property": ["Choice of a supercell: 2 s on 16 vCPUs (AMD EPYC).", "r²SCAN single point (16 atoms, 648 k-points, spin-polarised): 28 s on 16 vCPUs (AMD EPYC).", "r²SCAN single point, 6 runs (spin-polarised): from 29 s (16 atoms, 648 k-points) to 6.4 min (48 atoms, 6×6×6 k-mesh) on 16 vCPUs (AMD EPYC), summing to 18 min.", "r²SCAN relaxation in a fixed cell, 12 runs (48 atoms, 3×3×3 k-mesh, spin-polarised): from 59 s (5 steps) to 3.6 min (6 steps) on 16 vCPUs (AMD EPYC), summing to 23 min.", "Together these used 11 vCPU-hours.", "Its runs, timed or not, include those on the perfect crystal, but not any shared ones behind its elements' energies and its competing phases."]}}